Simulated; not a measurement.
{"material": "amorphous SiO₂/largely crystalline HfO₂ with an oxide layer of Sr", "family": "dipole layers between amorphous silica and largely crystalline hafnia", "design": {"dopant": "Sr", "codopant": null, "share": 50}, "added_cations_1e14_per_cm2": {"Sr": 7.26}, "method": "Learned potentials made this structure. NEP89 quenched the two films, and PET-MAD relaxed them, and then, with every mass set to 25 u, melted the middle of the stack at 5000 K, held it at 3200 K for 4.5 ps, cooled it to 1400 K in 9 ps and then to 100 K, and relaxed it. r²SCAN at 500 eV (PAW, Γ point, dipole correction) then relaxed it for up to 12 steps, towards 0.12 eV/Å. Atoms tagged 0 stayed where the potentials put them, and those tagged 2 moved as one body. The undoped stacks' and crystalline oxides' values were calculated beforehand in the DFT code, with the same PAW files. A threshold shift is the vacuum step of a blank, which is the same stack with a layer of HfO₂, less this stack's.", "check_against_measurements": "This method missed its check: for six elements, differences between mean shifts were 0.32 V off, where 0.25 was allowed and predicting no change gives 0.44. That supports a large change's direction, and not its size. The other quantities are unchecked. Measured with Sr alone, in other stacks: the most negative of five caps of unknown dose (Kirsch et al., Applied Physics Letters, 2008), whose shifts were 0.25 to 0.6 V in size (Sivasubramani et al., VLSI Symposium 2007).", "limits": "There is no silicon channel, gate metal or fixed charge, and the layer was put at the interface by hand. The potentials have no explicit long-range electrostatics. PET-MAD's energies favour large dipoles more than r²SCAN's do, so it probably exaggerates differences between layers. The slab's free faces can set its gap. The melt's height is fixed by an assumed volume for each oxide, which the added thickness mostly repeats.", "note": "This is one small glass. Its step scatters from glass to glass by 0.6 to 1.2 V, depending on the layer, so only the mean of many is a prediction. A state's shares are as the DFT code divides it among the atoms, and another division would give other shares.", "zero_of_the_shifts": "The blank only adds HfO₂ to HfO₂, which should shift nothing, yet its vacuum step lies 0.26 ± 0.05 V from that of the stack with no layer, for an unknown cause. So the zero of these shifts is unsure by about that much, and those from the blank were mostly more negative than the measured ones.", "threshold_shift_of_all_cells_V": {"mean": -1.185, "standard_error": 0.085, "cells": 127, "mean_from_the_stack_with_no_layer": -0.909}, "r2SCAN": {"vacuum_step_hafnia_less_silica_eV": -0.926, "slab_gap_eV": 4.071, "highest_filled_state_shares": {"Si": 0.0, "O": 0.94, "Hf": 0.05, "Sr": 0.0}, "lowest_empty_state_shares": {"Si": 0.0, "O": 0.4, "Hf": 0.55, "Sr": 0.05}, "threshold_shift_V": -0.869, "largest_force_left_eV_per_angstrom": 0.19, "dopants": {"Sr": {"effective_coordination_number": 5.8, "oxygen_bond_angstrom": 2.571, "share_of_its_oxygens_on_Si": 0.39, "share_of_its_oxygens_on_Hf": 0.65}}, "Si_O_Si_bridges": 44, "oxygens_on_one_Si": 8, "O_O_bonds": 0}, "structure_from_the_learned_potentials": {"cell_angstrom": [10.5, 10.5, 29.0], "elements": "Si O O Si O O Si O O O O O O O O O O O Si Si O Si O O O O Si Si O O Si O O Si Si O Si O Si Si O O O O Si Si O O O O O O O Si Si O O O Si Si Si O O Si O O O Si O O O Si O O O O Hf O O O O Hf O O O O Hf O O O O O O Hf O Hf O O Hf O O O O Hf Hf Hf Hf Hf O Hf Hf Hf Hf O Hf Hf Hf O Hf O O O O Hf O Hf O O O O O O O O O O Hf O O Hf O Hf O O Sr Sr Sr O O O O O Sr O Sr Sr Sr O O Sr", "tags": "0010011010001101100100001001101110110010011110000110110111001001011101011112112111121122221212222122122211212111212211221112211122121222112221121111111111111111", "positions_angstrom": [[9.808, 4.388, 6.132], [6.827, 3.411, 7.926], [9.75, 6.577, 12.279], [0.954, 9.727, 6.58], [6.502, 7.398, 5.584], [4.961, 6.852, 9.975], [3.01, 4.507, 9.318], [2.878, 5.903, 8.488], [8.556, 7.428, 9.952], [0.759, 0.532, 5.594], [5.803, 4.938, 6.136], [9.678, 7.114, 7.588], [7.149, 4.028, 14.684], [4.648, 0.43, 11.549], [9.866, 4.404, 7.747], [3.015, 8.38, 9.268], [1.842, 1.149, 14.073], [4.779, 7.23, 7.421], [6.358, 0.833, 6.568], [8.825, 0.013, 11.271], [8.28, 4.0, 5.738], [10.03, 7.358, 6.024], [0.396, 3.266, 5.639], [7.738, 0.859, 7.466], [6.092, 4.6, 10.351], [0.888, 8.255, 5.898], [6.811, 3.658, 6.33], [9.96, 7.012, 10.753], [2.223, 10.056, 11.226], [4.859, 0.7, 7.284], [0.024, 4.272, 9.236], [2.773, 7.644, 11.839], [6.13, 2.293, 12.795], [3.263, 0.778, 7.718], [5.833, 3.461, 9.224], [3.471, 4.901, 10.87], [3.914, 7.117, 8.764], [10.159, 9.804, 7.602], [6.022, 1.341, 11.485], [6.037, 6.415, 6.779], [4.265, 3.652, 8.745], [0.67, 3.283, 12.628], [5.999, 2.071, 10.048], [1.586, 3.763, 9.215], [4.999, 5.622, 11.053], [0.844, 1.93, 6.444], [7.196, 6.24, 7.938], [6.655, 10.052, 5.586], [10.175, 5.834, 5.458], [2.738, 2.119, 11.749], [0.077, 5.708, 9.965], [2.39, 1.992, 7.007], [0.581, 8.163, 10.433], [3.179, 0.832, 10.9], [7.415, 8.677, 5.981], [9.088, 9.208, 12.129], [9.754, 3.273, 10.294], [3.226, 1.017, 9.316], [9.21, 0.554, 8.113], [8.287, 7.394, 8.356], [2.059, 2.509, 13.221], [6.299, 2.237, 5.723], [8.869, 8.301, 5.336], [2.15, 8.487, 10.652], [10.222, 1.77, 7.644], [8.564, 3.207, 12.702], [9.847, 1.134, 11.923], [7.387, 2.774, 13.756], [7.6, 8.695, 7.623], [9.032, 0.228, 9.678], [2.43, 9.941, 7.248], [9.845, 2.758, 11.84], [6.113, 5.53, 20.037], [1.356, 2.964, 18.61], [7.241, 1.438, 17.498], [6.203, 9.068, 23.652], [8.978, 1.995, 16.579], [3.944, 1.767, 18.669], [2.705, 9.071, 23.654], [10.065, 0.402, 16.495], [1.026, 5.875, 17.381], [6.038, 0.612, 15.972], [3.699, 8.303, 19.301], [4.45, 6.665, 21.65], [9.148, 7.914, 18.799], [4.898, 9.998, 17.303], [4.448, 2.668, 23.226], [9.701, 6.629, 23.611], [0.952, 9.39, 21.841], [2.701, 3.816, 23.664], [9.727, 5.314, 19.993], [6.199, 1.375, 23.597], [6.204, 0.054, 19.959], [2.702, 0.005, 22.121], [0.944, 1.42, 21.641], [6.204, 0.006, 22.124], [4.447, 1.415, 21.64], [4.623, 4.619, 17.872], [9.703, 0.01, 22.127], [9.703, 9.073, 23.659], [9.801, 7.896, 15.58], [4.452, 9.388, 21.835], [7.952, 1.419, 21.645], [4.453, 7.922, 23.231], [0.788, 1.355, 19.608], [7.637, 1.519, 19.526], [0.949, 2.668, 23.231], [4.517, 3.489, 19.464], [6.196, 3.816, 23.654], [10.396, 4.431, 18.252], [7.953, 6.355, 19.304], [1.95, 7.412, 16.481], [7.954, 7.922, 23.231], [6.626, 6.799, 15.203], [6.2, 5.256, 22.13], [2.7, 5.257, 22.136], [4.523, 6.482, 19.039], [8.5, 5.214, 17.783], [0.952, 7.924, 23.236], [9.7, 1.377, 23.602], [6.386, 2.918, 19.816], [7.52, 9.361, 16.628], [5.545, 9.497, 14.795], [9.702, 5.259, 22.137], [7.955, 6.668, 21.649], [5.889, 8.107, 16.427], [9.683, 0.222, 19.972], [2.328, 0.073, 19.91], [7.952, 4.142, 21.844], [7.956, 9.39, 21.838], [3.162, 5.176, 19.97], [2.702, 6.629, 23.607], [7.8, 1.539, 14.808], [2.698, 1.374, 23.592], [0.951, 4.143, 21.849], [6.205, 6.626, 23.602], [9.441, 8.984, 17.124], [3.952, 7.129, 16.81], [4.447, 4.139, 21.839], [7.95, 2.67, 23.231], [9.699, 3.819, 23.663], [4.342, 10.273, 19.173], [10.104, 3.577, 16.304], [0.948, 6.67, 21.653], [1.092, 8.019, 19.698], [0.14, 9.668, 13.982], [3.606, 9.303, 13.463], [2.742, 3.705, 14.074], [6.34, 7.281, 18.249], [7.243, 0.314, 11.546], [1.12, 8.881, 17.451], [4.839, 2.04, 15.62], [5.006, 4.715, 15.297], [9.364, 2.43, 18.665], [1.735, 5.762, 12.812], [2.614, 2.27, 16.402], [8.798, 5.638, 15.473], [5.377, 6.062, 12.517], [1.982, 7.813, 14.567], [7.335, 7.53, 12.897]]}, "structure_after_r2SCAN": {"cell_angstrom": [10.5, 10.5, 29.0], "elements": "Si O O Si O O Si O O O O O O O O O O O Si Si O Si O O O O Si Si O O Si O O Si Si O Si O Si Si O O O O Si Si O O O O O O O Si Si O O O Si Si Si O O Si O O O Si O O O Si O O O O Hf O O O O Hf O O O O Hf O O O O O O Hf O Hf O O Hf O O O O Hf Hf Hf Hf Hf O Hf Hf Hf Hf O Hf Hf Hf O Hf O O O O Hf O Hf O O O O O O O O O O Hf O O Hf O Hf O O Sr Sr Sr O O O O O Sr O Sr Sr Sr O O Sr", "tags": "0010011010001101100100001001101110110010011110000110110111001001011101011112112111121122221212222122122211212111212211221112211122121222112221121111111111111111", "positions_angstrom": [[9.808, 4.388, 6.132], [6.827, 3.411, 7.926], [9.718, 6.505, 12.317], [0.954, 9.727, 6.58], [6.502, 7.398, 5.584], [4.971, 6.806, 9.966], [2.998, 4.501, 9.305], [2.878, 5.903, 8.488], [8.579, 7.428, 9.946], [0.759, 0.532, 5.594], [5.803, 4.938, 6.136], [9.678, 7.114, 7.588], [7.276, 3.546, 14.788], [4.564, 0.424, 11.49], [9.866, 4.404, 7.747], [3.033, 8.38, 9.29], [1.681, 1.252, 13.88], [4.779, 7.23, 7.421], [6.358, 0.833, 6.568], [8.765, 0.024, 11.229], [8.28, 4.0, 5.738], [10.03, 7.358, 6.024], [0.396, 3.266, 5.639], [7.738, 0.859, 7.466], [6.096, 4.535, 10.34], [0.888, 8.255, 5.898], [6.811, 3.658, 6.33], [9.941, 6.967, 10.802], [2.11, 10.105, 11.162], [4.859, 0.7, 7.284], [0.016, 4.261, 9.22], [2.961, 7.808, 11.912], [6.04, 2.389, 12.565], [3.263, 0.778, 7.718], [5.822, 3.431, 9.198], [3.451, 4.899, 10.85], [3.914, 7.117, 8.764], [10.159, 9.804, 7.602], [5.939, 1.302, 11.36], [6.037, 6.415, 6.779], [4.265, 3.652, 8.745], [0.591, 3.376, 12.475], [5.961, 1.983, 9.909], [1.576, 3.761, 9.184], [5.0, 5.559, 11.03], [0.844, 1.93, 6.444], [7.196, 6.24, 7.938], [6.655, 10.052, 5.586], [10.175, 5.834, 5.458], [2.674, 2.18, 11.603], [0.027, 5.666, 9.987], [2.39, 1.992, 7.007], [0.675, 8.019, 10.559], [3.104, 0.841, 10.85], [7.415, 8.677, 5.981], [9.078, 9.187, 11.993], [9.697, 3.214, 10.177], [3.213, 1.032, 9.286], [9.21, 0.554, 8.113], [8.287, 7.394, 8.356], [1.966, 2.598, 13.037], [6.299, 2.237, 5.723], [8.869, 8.301, 5.336], [2.212, 8.503, 10.708], [10.222, 1.77, 7.644], [8.478, 3.264, 12.563], [9.749, 1.166, 11.901], [7.353, 2.565, 13.525], [7.6, 8.695, 7.623], [9.002, 0.239, 9.656], [2.43, 9.941, 7.248], [9.778, 2.784, 11.735], [5.708, 5.031, 19.358], [1.098, 2.672, 18.146], [6.864, 1.44, 16.913], [5.829, 8.719, 22.985], [8.64, 2.142, 16.133], [3.722, 1.398, 18.047], [2.331, 8.722, 22.987], [9.614, 0.422, 16.188], [0.861, 5.9, 16.993], [5.943, 0.302, 15.458], [3.06, 7.847, 18.301], [4.076, 6.316, 20.983], [8.762, 7.57, 18.193], [4.408, 9.608, 16.568], [4.074, 2.319, 22.559], [9.327, 6.28, 22.944], [0.578, 9.041, 21.174], [2.328, 3.467, 22.997], [9.436, 5.087, 19.399], [5.825, 1.026, 22.93], [5.807, -0.313, 19.272], [2.328, -0.344, 21.454], [0.57, 1.071, 20.974], [5.83, -0.343, 21.457], [4.074, 1.066, 20.973], [4.226, 4.154, 17.275], [9.329, -0.339, 21.46], [9.329, 8.724, 22.992], [9.177, 8.066, 15.046], [4.079, 9.039, 21.168], [7.578, 1.07, 20.978], [4.079, 7.573, 22.564], [0.414, 0.973, 18.875], [7.311, 1.134, 18.874], [0.575, 2.319, 22.564], [4.242, 3.103, 18.98], [5.822, 3.467, 22.987], [10.29, 4.267, 17.744], [7.63, 5.997, 18.679], [1.972, 7.478, 16.379], [7.58, 7.573, 22.564], [6.649, 6.519, 14.948], [5.826, 4.907, 21.463], [2.326, 4.908, 21.469], [4.158, 6.023, 18.346], [8.322, 4.888, 17.184], [0.578, 7.575, 22.569], [9.326, 1.028, 22.934], [6.054, 2.491, 19.332], [7.084, 9.28, 16.562], [5.67, 9.13, 14.28], [9.328, 4.91, 21.47], [7.581, 6.319, 20.982], [5.71, 7.812, 16.024], [9.268, -0.139, 19.262], [2.021, -0.24, 19.283], [7.578, 3.793, 21.177], [7.582, 9.042, 21.172], [2.784, 4.813, 19.332], [2.328, 6.28, 22.94], [7.697, 1.158, 14.294], [2.324, 1.025, 22.925], [0.577, 3.794, 21.182], [5.831, 6.277, 22.934], [9.066, 8.944, 16.735], [3.924, 6.652, 16.169], [4.073, 3.79, 21.172], [7.576, 2.321, 22.564], [9.325, 3.47, 22.996], [3.958, 9.947, 18.47], [10.118, 3.468, 15.849], [0.574, 6.322, 20.986], [0.543, 7.655, 19.117], [-0.015, 9.786, 13.893], [3.434, 9.667, 13.605], [2.71, 3.776, 13.858], [5.973, 7.029, 17.886], [7.168, 0.284, 11.492], [0.689, 8.879, 17.032], [4.516, 1.404, 14.866], [5.03, 4.61, 14.774], [9.049, 2.267, 18.195], [1.794, 5.955, 12.831], [2.57, 2.367, 16.035], [8.886, 5.573, 14.86], [5.367, 5.907, 12.514], [1.831, 7.962, 14.504], [7.153, 7.789, 12.845]]}, "run_times": ["melt and quench of 2 cells with the learned potential PET-MAD, 64 runs (160 atoms): 2,060 to 5,392 s each on 4 vCPUs (AMD EPYC, Intel Xeon).", "r²SCAN relaxation, 127 runs (160 atoms): 83 to 706 s each on 16 vCPUs (AMD EPYC, Intel Xeon).", "HSE06 single point, 4 runs (160 atoms): 406 to 810 s each on 16 vCPUs (AMD EPYC, Intel Xeon)."]}